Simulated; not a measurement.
{"formula": "Rb3Mg2NpS6", "space_group": "C2/m", "property": "refractive index and optical absorption", "method": {"name": "r²SCAN+rVV10 by independent particles, moved to HSE06's gap, without excitons, local fields, phonons or spin–orbit coupling", "program": "dft", "known_error": "We have no test on magnets, and in our tests on 54 other crystals with direct gaps over 1.2 eV, it missed the refractive index measured below the gap by 3% on average."}, "notes": ["Spin–orbit coupling, which is left out, splits a partly filled f shell, and may change the gap and this spectrum markedly.", "The onsets share the error of HSE06's gap. We have no test on such magnets, and in our tests on four magnetic dioxides of actinides HSE06 missed the measured gap by 0.3 eV on average.", "The remaining notes are on the crystal's structure and ground state.", "A partly filled 5f shell has several states in r²SCAN, and a calculation can end in one that is up to 0.1 eV per atom above the lowest, with another gap and another ranking of the magnetic orders.", "The ground state's moments on neptunium are the spins alone, without the orbital moments that spin–orbit coupling brings. The real moments on neptunium, and their order, may be quite different, or they may vanish.", "r²SCAN puts the filled 5f levels of neptunium too high and the empty ones too low, so the real gap may be much wider than r²SCAN's.", "r²SCAN+rVV10 can choose the wrong magnetic order, or give one to a crystal that really has none."], "caution": "Some of these results are doubtful; see the notes after them.", "values": {"refractive_index_at_long_wavelengths": 2.23, "electronic_permittivity": 4.96, "refractive_index_at_589_nm": 2.44, "refractive_index_at_589_nm_by_polarisation": {"perpendicular to the ab plane": 2.29, "at 18° from a": 2.47, "at 18° from b": 2.54}, "birefringence_at_long_wavelengths": 0.135, "birefringence_at_589_nm": 0.255, "abbe_number": null, "onset_of_direct_absorption_at_1_per_μm_eV": 2.23, "onset_above_band_gap_eV": 0.3, "onset_of_direct_absorption_at_10_per_μm_eV": 2.81, "direct_absorption_at_589_nm_per_μm": 0.81, "efficiency_of_an_ideal_solar_cell_0.5_μm_thick_by_direct_absorption_percent": 16.3}, "structure": {"cell": {"a": 6.718, "b": 11.708, "c": 7.899, "beta": 106.5}, "sites": [["Rb", "2a", 0, 0, 0], ["Rb", "4g", 0, 0.3293, 0], ["Mg", "4h", 0, 0.1665, 0.5], ["Np", "2d", 0, 0.5, 0.5], ["S", "4i", 0.2334, 0, 0.6881], ["S", "8j", 0.2271, 0.3346, 0.6856]], "relaxed_in": "r²SCAN+rVV10", "starting_structure": "a calculated one from the Alexandria database"}, "ground_state": {"method": "r²SCAN+rVV10", "program": "dft", "energy_above_hull_meV_per_atom": 53, "magnetic_order": "antiferromagnetic", "kind_of_order_is_decided_in_this_method": false}, "notes_on_the_results": {"notes": ["Every transition is moved up by 1.06 eV, which makes the least direct gap 2.03 eV, as in HSE06. The band gap in HSE06 is 1.93 eV, and without phonons nothing is absorbed between the two.", "The transition across r²SCAN+rVV10's least direct gap is forbidden or nearly so: its Kane energy 2|p|²/m is under 0.01 eV. The first transition at that point whose mean Kane energy is 1 eV or more lies 2.96 eV higher.", "Some polarisation reaches 1 per μm at 2.05 eV, and at 2.63 eV all of them do, a spread of 0.58 eV. The first polarisation lies at 24° from b and the last at 46° from b, 42° apart. In between, the strongest absorption falls back to 1.1 per μm, at 2.17 eV.", "Up to 9 eV, the mean ε₂, smoothed by 0.1 eV, has peaks of 2.9 at 3.0 eV, 4.3 at 4.9 eV and 4.6 at 6.3 eV.", "Light of 589 nm lies above the direct gap, so the index there is the real part of a complex one, which we haven't tested and which can change fast with the wavelength. The mean index rises by 0.1972 from 656 to 486 nm, for an Abbe number of 7.3, which doesn't count, since the crystal absorbs at or near those wavelengths.", "Sunlight (AM1.5G) offers 16.2 mA/cm² above the band gap of 1.93 eV, of which a film 500 nm thick on a mirror, with no reflection at its front, absorbs 10.9 by direct transitions. With only the radiative loss of a perfect absorber with that gap, a film's efficiency would be 16.3%. That is as uncertain as the absorption near the edge.", "The shift exceeds the gap that it corrects, so the strength of the absorption near the edge is uncertain. Where that absorption is strong, the index is uncertain too, even at long wavelengths. In a magnet one shift for all transitions is crude, and those within an ion's own shell, which colour many such crystals, are missing. Its magnetic order, with its orbitals, has less symmetry than the given structure, and so adds to any difference between polarisations. Domains, or warmth, would average that part out. With Np, spin–orbit coupling could lower the edge by anything from almost nothing to about 1.2 eV, and no value from this spectrum is corrected for that. If p, d or f levels of Np form a band edge, spin–orbit coupling mixes them, which can brighten a weak or forbidden transition, though not one that parity forbids, and can shrink the spread between polarisations. r²SCAN+rVV10 misplaces the f levels of Np, so the transitions from or to them are unreliable.", "The remaining notes are on the crystal's structure and ground state.", "The magnetic order is undecided, since the lowest states are too close to rank with confidence.", "The gap depends on the order: in r²SCAN+rVV10 and on the same k-points, another state, with a net moment of 2.0 μB per formula unit, has a gap that is 0.17 eV narrower.", "In its magnetic order, a distortion strains the crystal by up to 0.5%, which is averaged out in the structure that is given."]}, "run_times": {"this_property": ["HSE06 single point with band energies, 2 runs (24 atoms, 18 k-points, bands at 7 k-points, spin-polarised): 23 to 35 min each on 32 vCPUs (Intel Xeon).", "PBEsol+U single point, 2 runs (24 atoms, 6 k-points, spin-polarised): 21 s to 11 min each on 4 vCPUs (Intel Xeon).", "PBEsol+U search for the lowest filling of the orbitals (24 atoms, 6 k-points, spin-polarised, light settings): 8.1 min on 4 vCPUs (Intel Xeon).", "r²SCAN+rVV10 single point with independent-particle optics, 2 runs (24 atoms, 90 k-points, spin-polarised): 6.6 min (1 k-point for the optics, 60 empty bands) and 24 min (133 empty bands, k·p interpolation between the k-points) on 16 vCPUs.", "Together these used 41 vCPU-hours."]}}